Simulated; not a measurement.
{"formula": "Mg2ZnGa", "space_group": "P4/mmm", "property": "relaxed structure and formation energy", "method": {"name": "r²SCAN", "program": "dft", "known_error": "On alloys and other crystals with few anions or none in our tests, it missed measured formation enthalpies by 0.05 eV per atom and volumes by 1.5% on average. Its competing phases and elements may have used any of our builds. Put on one zero, their energies agreed within 0.13 meV per atom in nine of ten, but about one magnetic run in fifty ended in another state."}, "notes": ["A learned potential took the relaxation's first steps, and DFT finished it. No distortion of lower symmetry was looked for, except any that an order of spins or orbitals brings, so the crystal may be unstable against one.", "The hull is built from a list of measured and predicted phases of these elements, in the same method. Most of those were relaxed by a learned potential and then loosely by DFT, which in a few left the potential's cell as it was.", "The states at the Fermi level are averaged over about 0.1 eV.", "The formation energy is relative to hcp Mg, hcp Zn and α-Ga."], "caution": "Some of these results are doubtful; see the notes after them.", "structure": {"cell": {"a": 3.348, "c": 6.418}, "sites": [["Mg", "2g", 0, 0, 0.2449], ["Zn", "1c", 0.5, 0.5, 0], ["Ga", "1d", 0.5, 0.5, 0.5]], "relaxed_in": "r²SCAN", "before_relaxation": {"source": "a calculated one from the Alexandria database", "space_group": "P4/mmm", "cell": {"a": 3.316, "c": 6.777}, "sites": [["Mg", "2g", 0, 0, 0.2461], ["Zn", "1c", 0.5, 0.5, 0], ["Ga", "1d", 0.5, 0.5, 0.5]]}}, "values": {"formation_energy_eV_per_atom": -0.09, "energy_above_hull_meV_per_atom": 73, "cohesive_energy_eV_per_atom": 2.02, "band_gap_eV": 0.0, "states_at_fermi_level_per_eV_per_atom": 0.33, "unenhanced_sommerfeld_coefficient_mJ_per_K2_per_mol_of_atoms": 0.78, "density_g_per_cm3": 4.24, "volume_Å3_per_atom": 17.99, "magnetic_order": "none", "dimensions_of_bonding": 3, "is_polar": false, "nearest_neighbours_Å": {"Mg–Zn": 2.84, "Mg–Ga": 2.88}, "neighbours": {"Mg": "4 Zn at 2.84 Å, 4 Ga at 2.88 Å and 6 Mg (1 at 3.14, 1 at 3.27 and 4 at 3.35 Å)", "Zn": "8 Mg at 2.84 Å and 2 Ga at 3.21 Å", "Ga": "8 Mg at 2.88 Å and 2 Zn at 3.21 Å"}, "shortest_distances_of_other_pairs_Å": {"Zn–Zn": 3.35, "Ga–Ga": 3.35}, "lowest_mixture_of_other_formulas": [{"formula": "Mg2Ga", "space_group": "P-62c", "share_of_atoms": 0.375, "formation_energy_eV_per_atom": -0.154, "structure_is_from": "the Materials Project"}, {"formula": "MgZn2", "space_group": "P6_3/mmc", "share_of_atoms": 0.375, "formation_energy_eV_per_atom": -0.165, "structure_is_from": "the Materials Project"}, {"formula": "MgGa", "space_group": "Cmcm", "share_of_atoms": 0.25, "formation_energy_eV_per_atom": -0.173, "structure_is_by_analogy": true}], "energy_above_that_mixture_meV_per_atom": 73}, "notes_on_the_results": {"notes": ["Another structure of this formula, one from Alexandria in space group P2_1/m, lies 44 meV per atom below the crystal. That structure has a formation energy of −0.134 eV per atom and 18.4 Å³ per atom, and is listed with 8 atoms in its primitive cell. On its own mesh of k-points, that structure's gap is zero in r²SCAN.", "No moments survive from a start with parallel spins."]}, "run_times": {"relaxation_and_ground_state": ["The learned potential PET-MAD, first guess at the structure, which DFT may not use (4 atoms): 38 s on 4 vCPUs (AMD EPYC).", "r²SCAN single point, 3 runs (4 atoms): from 7 s (432 k-points, light settings) to 10 s (432 k-points, spin-polarised, light settings) on 4 vCPUs (Intel Xeon), summing to 25 s.", "r²SCAN relaxation (4 atoms, 512 k-points, 4 steps): 12 s on 4 vCPUs (Intel Xeon).", "r²SCAN relaxation (4 atoms, 2,800 k-points, 9 steps): 13 s on 16 vCPUs (AMD EPYC).", "r²SCAN single point with band energies (4 atoms, 576 k-points, bands at 269 k-points): 13 s on 4 vCPUs (Intel Xeon).", "Together these used 9.3 vCPU-minutes."]}}